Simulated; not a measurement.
{"formula": "C5H14N2O7Se2V", "space_group": "P2_1", "property": "orbital make-up of the electronic states", "method": {"name": "r²SCAN+rVV10, with Löwdin's projections of the states", "program": "our DFT code", "known_error": "In our tests on 61 crystals, our DFT code and VASP agreed within 0.05 eV on a centre and 1 point on a share nine times in ten, but another choice of orbitals often changes a share by 10 to 60% of itself, and typically moves a centre by 0.1 eV, or by 0.3 for an early metal's d and 0.7 for a metal's p."}, "notes": ["Our DFT code projects the states on free atoms' orbitals, made orthogonal by Löwdin's method, and our own script averages over energy, so counts and shares are approximate.", "A shell's centre is the mean energy of the middle 80% of its filled states, over all its element's atoms, and its marks are the means around their 10% and 90% points. Its count includes its share of the bonds, so a formally empty shell has one too.", "Energies are from the valence-band top, and states are counted down to −12 eV. A shell may have gaps between its marks, so its centre is a mean and needn't be a level. Weight in a distant band can pull a mark far out, and the centre too.", "The shares of the highest filled and the lowest empty state are means over any states that are degenerate with them. Those within 0.3 eV can differ, since a flatter band nearby can outweigh that state.", "The rest of the states lies in shells that aren't named, such as most elements' outer s, or in no orbital, as between the atoms. Most metals' empty p shells aren't projected on, so their neighbours' counts and shares take in part of that weight.", "These states are calculated without spin–orbit coupling, which would split Se 4p.", "The remaining notes are on the crystal's structure and ground state.", "Without a U, the gap in r²SCAN+rVV10 of a compound with moments on an open d shell can be several times too narrow.", "r²SCAN+rVV10 can choose the wrong magnetic order, or give one to a crystal that really has none."], "caution": "Some of these results are doubtful; see the notes after them.", "values": {"filled_shells": {"N 2p": {"electrons_per_atom": 3.1, "centre_eV": -8.25, "lower_mark_eV": -10.4, "upper_mark_eV": -4.3}, "H 1s": {"electrons_per_atom": 0.5, "centre_eV": -6.88, "lower_mark_eV": -10.0, "upper_mark_eV": -5.0}, "V 3d": {"electrons_per_atom": 3.0, "centre_eV": -3.53, "lower_mark_eV": -6.3, "upper_mark_eV": -0.2}, "C 2p": {"electrons_per_atom": 2.7, "centre_eV": -6.78, "lower_mark_eV": -9.4, "upper_mark_eV": -4.9}, "O 2p": {"electrons_per_atom": 4.7, "centre_eV": -4.22, "lower_mark_eV": -7.3, "upper_mark_eV": -2.6}, "Se 4p": {"electrons_per_atom": 2.0, "centre_eV": -6.44, "lower_mark_eV": -7.9, "upper_mark_eV": -2.8}}, "shares_within_0.3_eV_of_the_valence_band_top_percent": {"V 3d": 76, "O 2p": 14, "Se 4p": 7, "the rest": 3}, "shares_within_0.3_eV_of_the_conduction_band_bottom_percent": {"V 3d": 66, "O 2p": 20, "Se 4p": 7, "H 1s": 1, "the rest": 6}, "shares_of_the_highest_filled_state_percent": {"V 3d": 67, "O 2p": 21, "Se 4p": 8, "the rest": 4}, "shares_of_the_lowest_empty_state_percent": {"V 3d": 64, "O 2p": 23, "Se 4p": 5, "H 1s": 1, "C 2p": 1, "the rest": 6}, "other_spins_edge_below_the_valence_band_top_eV": 2.01, "other_spins_edge_above_the_conduction_band_bottom_eV": 0.12, "top_and_bottom_have_opposite_spins": false}, "structure": {"cell": {"a": 7.861, "b": 8.545, "c": 8.705, "beta": 90.24}, "sites": [["N", "2a", 0.0933, 0, 0.1793], ["N", "2a", 0.1093, 0.7464, 0.6985], ["H", "2a", 0.0572, 0.4986, 0.3809], ["H", "2a", 0.1018, 0.4732, 0.1863], ["H", "2a", 0.1156, 0.2081, 0.4244], ["H", "2a", 0.123, 0.5596, 0.9505], ["H", "2a", 0.1295, 0.9416, 0.2814], ["H", "2a", 0.1372, 0.3791, 0.8457], ["H", "2a", 0.1403, 0.2143, 0.0726], ["H", "2a", 0.1537, 0.5244, 0.602], ["H", "2a", 0.1548, 0.8057, 0.7962], ["H", "2a", 0.1543, 0.9365, 0.0899], ["H", "2a", 0.16, 0.8011, 0.5997], ["H", "2a", 0.2658, 0.4412, 0.3232], ["H", "2a", 0.2988, 0.1541, 0.205], ["H", "2a", 0.3136, 0.5923, 0.7298], ["V", "2a", 0.3978, 0.1477, 0.7498], ["C", "2a", 0.08, 0.2568, 0.3122], ["C", "2a", 0.0938, 0.5, 0.8426], ["C", "2a", 0.1302, 0.4276, 0.3007], ["C", "2a", 0.1619, 0.1611, 0.1854], ["C", "2a", 0.1768, 0.5846, 0.7107], ["O", "2a", 0.1945, 0.1587, 0.7593], ["O", "2a", 0.2223, 0.8725, 0.4364], ["O", "2a", 0.2476, 0.828, 0.9686], ["O", "2a", 0.4429, 0.9435, 0.6515], ["O", "2a", 0.4822, 0.0472, 0.9378], ["O", "2a", 0.4713, 0.2412, 0.5548], ["O", "2a", 0.4856, 0.3419, 0.8452], ["Se", "2a", 0.4296, 0.921, 0.4546], ["Se", "2a", 0.4604, 0.8473, 0.9623]], "relaxed_in": "r²SCAN+rVV10", "starting_structure": "a measured one from the Crystallography Open Database"}, "ground_state": {"method": "r²SCAN+rVV10", "program": "our DFT code", "energy_above_hull_meV_per_atom": 220, "magnetic_order": "ferromagnetic", "kind_of_order_is_decided_in_this_method": false}, "notes_on_the_results": {"notes": ["What a shell has below the lowest energy that is counted, as in the 2s bands of N, O and F, is left out, so its count can be short. That limit may run through a band here, so the marks and centres of N 2p and H 1s may depend on it.", "The remaining notes are on the crystal's structure and ground state.", "The magnetic order is undecided, since the lowest states are too close to rank with confidence."]}, "run_times": {"this_property": ["Our DFT code, r²SCAN+rVV10 single point with density of states (62 atoms, 36 k-points, 7×7×7 k-mesh for the density of states, spin-polarised): 8.0 min on 16 vCPUs (AMD EPYC)."]}}